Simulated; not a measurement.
{"formula": "Rb2PtCl6", "space_group": "Fm-3m", "property": "point defect", "of": {"defect": "Ni on Pt's site"}, "method": {"name": "r²SCAN+rVV10 supercell at one k-point, searched from several starting structures in PBEsol, corrected for its size, and set against HSE06's band edges", "program": "VASP 6.6.1, with our DFT code for the band edges and the permittivity, and pydefect 0.10.1 for the correction", "known_error": "Twenty-nine levels of Ti to Cu, nearly all in tetrahedral semiconductors, were 0.2 eV from measured ones on average, but both in gaps of over 3.5 eV were 0.8 too high; formation energies were 0.5 eV off for Schottky and Frenkel pairs, nearly all in halides, and a like calculation of neutral oxygen vacancies was 0.8 eV off."}, "notes": ["Charges from 0 to −4 were calculated, in a supercell of 54 atoms whose images lie 12.0 Å apart. There, at one mean-value k-point, away from Γ, VASP relaxed 24 defect structures with PBEsol, and then, with r²SCAN+rVV10, the best at each charge that the defect held. A relaxation stops, often at its first step in the second functional, once it is predicted to gain under 4 meV more in the first or 8 meV in the second, and that gain is counted. One that runs out of steps may have up to 50 meV left. The size correction (after Kumagai and Oba) uses a static permittivity of 5.4.", "Cl₂ is taken as no richer than at 1000 K and 1 bar, and all else is at 0 K.", "The remaining notes are on the crystal's structure and ground state.", "In our tests on compounds of Rh, Ir, Pd, Pt or Au with oxygen or a halogen, the gap in r²SCAN+rVV10 was typically 30 to 50% narrower than HSE06's, which may itself be too wide.", "With spin–orbit coupling a gap in r²SCAN+rVV10 is usually too narrow, so it needn't be nearer the real one than the gap without."], "caution": "Some of these results are doubtful; see the notes after them.", "structure": {"cell": {"a": 9.824}, "sites": [["Rb", "8c", 0.25, 0.25, 0.25], ["Pt", "4a", 0, 0, 0], ["Cl", "24e", 0.2374, 0, 0]], "relaxed_in": "r²SCAN+rVV10", "starting_structure": "a measured one from the Crystallography Open Database"}, "values": {"host_band_gap_eV": 3.15, "stable_charges": [0, -1, -2], "further_charges_may_be_stable": true, "transition_levels": [{"charges": "0/-1", "above_valence_band_eV": 2.18, "below_conduction_band_eV": 0.97}, {"charges": "-1/-2", "above_valence_band_eV": 3.09, "below_conduction_band_eV": 0.06}], "formation_energy_with_fermi_level_at_valence_band_top_eV": {"0": 1.75, "-1": 3.93, "-2": 7.02}, "formation_energy_with_fermi_level_in_mid_gap_eV": 1.75, "growth_for_these_energies": {"favours_the_defect": "most", "chemical_potentials_from_elements_at_0_K_eV": {"Ni": -1.25, "Pt": -0.07}, "in_equilibrium_with": ["Cl₂ gas at 1000 K and 1 bar", "solid RbCl from the Materials Project", "solid RbNiCl₃ from the Materials Project"]}, "unpaired_electrons": {"0": 0, "-1": 1, "-2": 2}, "capture_of_a_carrier": {"charge_before": -1, "captures": "hole", "zero_phonon_line_eV": 2.18, "relaxation_energy_eV": 0.67, "mean_phonon_energy_meV": 21, "huang_rhys_factor": 32.2, "classical_barrier_to_nonradiative_capture_eV": 0.84, "emission_peak_if_radiative_eV": 1.51, "emission_width_at_300_K_eV": 0.45}}, "ground_state": {"method": "r²SCAN+rVV10", "program": "our DFT code", "energy_above_hull_meV_per_atom": 0, "magnetic_order": "none"}, "notes_on_the_results": {"notes": ["Aligned by the mean electrostatic potential, HSE06's valence-band top lies 0.74 eV below r²SCAN+rVV10's, and its conduction-band bottom 0.41 eV above r²SCAN+rVV10's, whose gap is 2.01 eV with the supercell's settings. These values leave out spin–orbit coupling, which narrows the ground state's gap by 0.14 eV. Unless it is said below, a deep level stays put while those edges move, so its depth changes by that edge's shift.", "At a charge of −2, with two unpaired electrons and 81% of the atoms' spin on one Ni, it has 6 Cl at 2.41 Å, where Pt had 6 Cl at 2.33 Å. At a charge of −1, with one unpaired electron and 74% of the atoms' spin on one Ni, it has 6 Cl at 2.23 to 2.45 Å, where Pt had 6 Cl at 2.33 Å. At a charge of 0, it has 6 Cl at 2.23 Å, where Pt had 6 Cl at 2.33 Å.", "At a charge of −1 the defect can capture a hole from the valence-band top, which frees 2.18 eV. The atoms then move, by 3.9 amu^½ Å in mass-weighted distance, and give 0.67 eV to phonons, so the emission peaks at 1.51 eV. Of that relaxation, 0.20 eV is the correction for the cell's size, mostly for the ions' polarisation beyond it. The motion and its forces are only those within the cell. By the forces that set off that motion, the phonons' mean energy is 21 meV, and so the Huang–Rhys factor is 32. That makes the band 0.28 eV wide at half its height in the cold, and 0.45 eV at 300 K. The two states' parabolas cross 0.84 eV up, which is the classical barrier to capture without light. Any error in HSE06's gap passes into these energies. Stiff modes rule the phonons' mean energy, so the Huang–Rhys factor is a lower bound. This isn't the light of a transition within Ni's own d or f shells, which wasn't calculated. The hole is taken from its band's edge, though by this method it first traps itself in this crystal, by perhaps 0.18 eV, which would lower the zero-phonon line by as much. In our tests in GaN, this method's emission peaks were 0.15 to 0.9 eV too low.", "Where Ni has a partly filled d or f shell, its levels are less sure, since r²SCAN misplaces such a shell. No run was made at a positive charge, since the search stops where PBEsol shows no level of the defect's own for more holes, so such a state isn't ruled out. That near the conduction-band bottom, and at so high a charge, (−1/−2) may not lie in the gap at all, given the error of the correction for the cell's size.", "With the Fermi level at the valence-band top, the formation energy is 17.17 eV at a charge of −4. By these runs that charge is never stable, and in a larger cell the defect may not keep it.", "The level (−1/−2) lies inside r²SCAN's own conduction band, and would leave the gap if it moved with that edge to HSE06's. By this method, the last electron at a charge of −2 is bound hardly more deeply, if at all, than one that traps itself in the perfect crystal, which gains 0.26 eV with its self-interaction avoided. So it may belong or pass to the host, and that charge may not be stable. Only the nearest neighbours are listed, so longer bonds may be left out. In such a compound of Pt, HSE06's gap may be too wide as well as too narrow, and the levels' depths err with it. The edges' error also passes into the formation energies of charged states, and of those with a shallow or localised carrier."]}, "run_times": {"this_property": ["Our DFT code, r²SCAN single point, 2 runs (9 atoms): 5 s (4×4×4 k-mesh) and 9 s (6×6×6 k-mesh) on 4 vCPUs (AMD EPYC).", "Our DFT code, r²SCAN single point with band energies, 2 runs (9 atoms, 4×4×4 k-mesh): 6 s (bands at 3 k-points) and 9 s (bands at 20 k-points) on 4 vCPUs (AMD EPYC).", "Our DFT code, HSE06 single point (9 atoms, 4×4×4 k-mesh): 18 s on 16 vCPUs (AMD EPYC).", "Our DFT code, r²SCAN single point with band energies (9 atoms, 5×5×5 k-mesh, bands at 4 k-points): 9 s on 4 vCPUs (AMD EPYC).", "Our DFT code, r²SCAN DFPT Γ-point phonons, permittivity and Born charges with their ground state (9 atoms, 4×4×4 k-mesh, further k-points of its own for the field's response): 18 s on 16 vCPUs (AMD EPYC).", "pydefect, finite-size charge corrections, 26 runs: 2 to 3 s each on 4 vCPUs, summing to 56 s.", "Its runs, timed or not, include those on the perfect crystal, and any on an element, but not those behind its hull of competing phases."]}}